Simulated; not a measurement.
{"formula": "Ca3PtO6", "space_group": "R-3", "property": "lattice thermal conductivity", "of": {"temperature_K": 300}, "method": {"name": "the phonons' Boltzmann equation with three-phonon, four-phonon and isotope scattering but none by electrons or spins, and wave-like tunnelling between branches, on forces from r²SCAN", "program": "The DFT code, phono3py 4.13 and FourPhonon 1.3, with our own scripts for the force constants", "known_error": "In our test on six metals, against the lattice's part in published calculations that have the electrons' scattering, three came within 15% and three were about 2 to 4 times too high, and four carbides and nitrides that we checked for their high values were 4 to 9 times too high."}, "notes": ["The crystal is taken as perfectly ordered, and any mixing of its elements on one kind of site, as in a solid solution, would usually lower the conductivity, and greatly if their masses differ widely.", "The conductivity is a mean over directions, for the perfect lattice as it is at 0 K, whether or not that survives to this temperature.", "The force constants were fitted to the forces in 70 randomly displaced supercells, without the long-range forces of Born charges, which need a gap.", "The forces are those of the ferromagnetic state that was calculated, at 0 K. Heat that the spins carry is left out, and so is their scattering of phonons. That scattering would lower the lattice's part, above all where the spins are disordered.", "In r²SCAN the crystal has no gap, or one of under 0.1 eV. Heat that electrons carry, which is most of a good metal's, is left out, and so is their scattering of phonons. In our test, InAs, InSb and black phosphorus, whose calculated gaps are under 0.1 eV, came within 13% of their measured conductivities. Cu, TiC and θ-TaN came within 15% of the lattice's part in published calculations that have that scattering, but W was 4 times as high. Al was about 2 to 3.5 times as high as published even without it. TiN, HfN, TaC and NbC, which were checked for their high values, were 4 to 9 times as high as published lattice parts.", "The strongest bonds set the cubic forces' share, which says little of a loosely held atom.", "The carriers' medians are weighted by the heat that each mode carries, and that of the free path needn't be the product of the other two. These medians follow whichever modes still carry the heat, so more scattering can raise them.", "Branches are counted from the lowest at each wavevector.", "The phonons' mesh has 375 wavevectors, and a listed mode's share of the heat is that of all its equivalent wavevectors together. The modes nearest Γ also stand for the longer waves that the mesh misses, so their shares, and those of the lowest frequencies, depend on the mesh.", "Tunnelling between branches is in the conductivity, and is left out of the shares of the heat and of the medians.", "An element's sites are numbered in the order in which the structure lists them.", "The heat capacity and the diffusivity too are the vibrations' alone.", "The supercells' electrons are smeared by 0.2 eV, which weakens any anomaly that comes from the Fermi surface.", "Wavevectors q are in the reciprocal axes of the conventional cell.", "The values leave out spin–orbit coupling.", "The remaining notes are on the crystal's structure and ground state.", "Without a U, r²SCAN can turn an insulating oxide or halide with moments into a metal.", "The magnetic orders were compared without spin–orbit coupling, which is strong on Pt, and can change which is lowest.", "r²SCAN can give a metal moments that are too large, or that the real one lacks, and can choose the wrong order."], "caution": "Some of these results are doubtful; see the notes after them.", "structure": {"cell": {"a": 9.389, "c": 10.899}, "sites": [["Ca", "18f", 0.0419, 0.2692, 0.2023], ["Pt", "3a", 0, 0, 0], ["Pt", "3b", 0, 0, 0.5], ["O", "18f", 0.0268, 0.1872, 0.4028], ["O", "18f", 0.0273, 0.1806, 0.8945]], "relaxed_in": "r²SCAN", "starting_structure": "a calculated one from the Open Quantum Materials Database"}, "values": {"conductivity_W_per_m_K": 6.6, "conductivity_by_axis_W_per_m_K": {"a": 6.8, "b": 6.8, "c": 6.1}, "isotopically_pure_conductivity_W_per_m_K": 6.6, "conductivity_in_100_nm_grains_W_per_m_K": 3.9, "conductivity_by_axis_within_one_100_nm_grain_W_per_m_K": {"a": 4.1, "b": 4.1, "c": 3.6}, "frequency_below_which_heat_is_carried_in_100_nm_grains_cm-1": {"50%": 68, "90%": 182}, "percent_of_heat_by_the_lowest_three_branches_in_100_nm_grains": 71, "lattice_thermal_diffusivity_mm2_per_s": 2.8, "isochoric_heat_capacity_MJ_per_m3_K": 2.39, "heat_carriers": {"median_free_path_nm": 62, "median_speed_km_per_s": 2.8, "median_lifetime_ps": 17, "percent_of_heat_capacity_that_carries_half_the_heat": 0.62}, "frequency_below_which_heat_is_carried_cm-1": {"50%": 56, "90%": 130}, "percent_of_heat_by_frequency_cm-1": {"0 to 40": 29, "40 to 60": 32, "60 to 80": 14, "80 to 100": 11, "100 to 120": 4, "120 to 140": 2, "140 to 160": 2, "160 to 180": 1, "180 to 200": 1, "over 200": 5}, "percent_of_heat_by_branch": {"1": 25, "2": 31, "3": 27, "4": 3, "5": 3, "6": 1, "7 to 60": 10}, "modes_that_carry_the_most_heat": [{"branch": 3, "at": "q = (1/5, 0, 0)", "equivalent_wavevectors": 6, "frequency_cm-1": 50, "speed_km_per_s": 5.8, "lifetime_ps": 30, "percent_of_heat": 7.6}, {"branch": 2, "at": "q = (1/5, 0, 0)", "equivalent_wavevectors": 6, "frequency_cm-1": 27, "speed_km_per_s": 3.3, "lifetime_ps": 64, "percent_of_heat": 5.2}, {"branch": 3, "at": "q = (0, 1/5, 1/5)", "equivalent_wavevectors": 6, "frequency_cm-1": 59, "speed_km_per_s": 5.5, "lifetime_ps": 22, "percent_of_heat": 4.1}, {"branch": 1, "at": "q = (1/5, 0, 0)", "equivalent_wavevectors": 6, "frequency_cm-1": 22, "speed_km_per_s": 2.7, "lifetime_ps": 68, "percent_of_heat": 3.7}, {"branch": 3, "at": "q = (1/5, 0, 1/5)", "equivalent_wavevectors": 6, "frequency_cm-1": 59, "speed_km_per_s": 5.5, "lifetime_ps": 17, "percent_of_heat": 3.1}, {"branch": 2, "at": "q = (1/5, 0, 1/5)", "equivalent_wavevectors": 6, "frequency_cm-1": 31, "speed_km_per_s": 3.1, "lifetime_ps": 52, "percent_of_heat": 3.0}, {"branch": 3, "at": "q = (0, 0, 1/5)", "equivalent_wavevectors": 2, "frequency_cm-1": 33, "speed_km_per_s": 5.3, "lifetime_ps": 52, "percent_of_heat": 2.7}, {"branch": 2, "at": "q = (0, 1/5, 1/5)", "equivalent_wavevectors": 6, "frequency_cm-1": 32, "speed_km_per_s": 3.2, "lifetime_ps": 40, "percent_of_heat": 2.5}], "heat_capacity_weighted_anharmonic_linewidth_percent_of_frequency": 1.8, "cubic_forces_at_classical_thermal_displacements_percent_of_harmonic": 15, "four_phonon_percent_of_heat_carrying_phonons_scattering": 3, "tunnelling_percent_of_conductivity": 5}, "ground_state": {"method": "r²SCAN", "program": "dft", "energy_above_hull_meV_per_atom": 63, "magnetic_order": "ferromagnetic"}, "notes_on_the_results": {"notes": ["Its phonons live so long that scattering by electrons, which is left out, may well dominate. So the conductivity may be several times too high, and fall too fast with temperature.", "The conductivity would be 3% higher without four-phonon scattering, and unchanged in the relaxation-time approximation.", "Our own correction for the longest sound waves, which phono3py's mesh samples poorly, gives 16% of the conductivity.", "The grains' walls are taken to scatter every phonon. The conductivity in grains includes 0.35 W/(m K) of tunnelling, which was calculated again with the walls' scattering added to the modes' widths. The values by axis within one grain include tunnelling.", "Tunnelling isn't calculated again for the mean values without four-phonon scattering and with one isotope of each element, but is held at 0.35 W/(m K).", "By the fitted force constants, the lowest optical mode at Γ is 100 cm⁻¹, moving the atoms mostly along c, with 65% of its kinetic energy on Pt (36% on Pt1 and 29% on Pt2), 18% on O (11% on O2) and 17% on Ca; and the lowest mode of the waves that double the cell, at q = (1/2, 0, 1/2), is 65 cm⁻¹, with 50% of its kinetic energy on Pt (50% on Pt2), 29% on Ca and 21% on O (18% on O1). A mode can be low because its atoms are heavy, so these shares needn't show which atom is held most loosely.", "A separate calculation of its harmonic spectrum, by frozen waves, found no imaginary mode at its own wavevectors.", "The remaining notes are on the crystal's structure and ground state.", "Spin–orbit coupling takes the ground state's density of states at the Fermi level from 0.56 to 0.30 per eV per atom. So large a change may come from a sharp peak, and is then unreliable.", "By the formula's charges, its Pt has four 5d electrons, and in an octahedron spin–orbit coupling usually leaves such an ion with no moment (J = 0). So the real crystal may well have no moments on Pt, and no order of them. In our tests K₂OsBr₆ and Ba₂YIrO₆ kept their moments even with the coupling, though both are really non-magnetic (Warzanowski et al., doi:10.1103/PhysRevB.108.125120, 2023; and Hammerath et al., arXiv:1707.06027, 2017).", "Spin–orbit coupling takes the ground state's largest spin moment from 0.63 to 0.43 μB."]}, "run_times": {"this_property": ["Drawing of randomly displaced supercells: 2 s on 4 vCPUs (AMD EPYC).", "r²SCAN single point, 74 runs (spin-polarised): from 76 s (60 atoms, 3×3×3 k-mesh) to 9.5 min (100 atoms, 36 k-points) on 16 vCPUs (Intel Xeon), summing to 3.8 h.", "phono3py and FourPhonon, phonon Boltzmann transport with three-phonon scattering and randomly sampled four-phonon processes, after a fit of force constants to given forces (20 atoms, 375 three-phonon q-points): 4.4 min on 16 vCPUs (Intel Xeon).", "Together these used 63 vCPU-hours."]}}